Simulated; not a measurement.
{"molecule": "GeCl2(C2H4)", "what": "The cross section and rate for the ionisation of dichloro(ethylene)germanium by electrons, with its polarisability, in the gas", "formula": "C2H4Cl2Ge", "ligands": {"C2H4": "ethylene"}, "about": "Each species is calculated as one molecule in vacuum, in its lowest form found. Molecules are chosen to fill series, and some have never been made.", "note": "GeCl2(C2H4) has its C2H4 only loosely held, 2.8 Å from Ge at the nearest, with no true bond.", "series": ["The ions of MCl2(C2H4), in the gas", "The ions of GeCl2L (L neutral), in the gas"], "method": {"structure": "The lowest form found of the neutral, a singlet, from starts that the learned potential OrbMol-v2 proposed. It was relaxed in ωB97X-D3(BJ), in PySCF.", "cross_section": "The binary-encounter-Bethe (BEB) model of Kim and Rudd (Phys. Rev. A 50, 3954), a formula with no fitted constant, on the binding and kinetic energies of Hartree–Fock orbitals from PySCF 2.15.1. Those are in def2-TZVP. The level with the largest share (94%) of the orbital that ωB97X-D3(BJ)'s ion lacks is moved to ωB97M-V's vertical ionisation energy, as is any that lies above that, and the others keep Hartree–Fock's energies, which are often too deep. The rates depend strongly on those levels, so they're rougher than the peak. It's the total over all the ions that a collision gives, but leaves out excitation followed by autoionisation. Orbitals of like energies are listed together. Atoms beyond Ne have that basis uncontracted, and SBKJC core potentials, after Huo and Kim (Chem. Phys. Lett. 319, 576). Ionisation from those cores is left out.", "on_G₀W₀'s_levels": "The same sum, on ωB97X-D3(BJ)'s orbitals in that basis, with their binding energies from PySCF's G₀W₀ (density-fitted, by analytic continuation), and with no level moved. Each estimates a band of the photoelectron spectrum, without spin–orbit coupling, though beyond about 20 eV a real band often breaks up into satellites. Levels that DFT puts deeper than 40 eV only keep DFT's energies, and are marked so. A level's make-up is Löwdin's, in the free atoms' orbitals.", "dipole_and_polarisability": "ωB97M-V without its VV10 term, in PySCF, with all electrons in x2c-TZVPPall and diffuse functions. The polarisability is the electronic part alone, from the dipole in small static fields."}, "checks_against_measurements": ["On 13 measured peak cross sections of main-group molecules (etchants, CO2 and halides of Si, Ga, Ge and Sn), BEB on Hartree–Fock's levels is off by a mean of 1.54 Å² (20.6%), and it misses the limits that were set beforehand (20% in values, 50% in their differences, and 85% of those with the right sign). Its mean signed error is -9.8%, and its largest is 3.71 Å². Its differences between related molecules are 38% off, and 10 of the 11 that are clearly not zero have the right sign. On those 13, BEB on G₀W₀'s levels is off by 22.7%, and misses the limits too. On 7 more (alcohols, oxides of nitrogen and C2H2), which are too few to judge, the two are off by 12.5% and 20.6%, or 16.1% and 19.5% with a rough value for SiMe4.", "The rates, and the cross sections away from the peak, aren't checked.", "On 240 measured photoelectron bands up to 20 eV, of 50 small closed-shell molecules with no metal (matched in order), G₀W₀ is off by a mean of 0.24 eV (1.6%) and at most 1.0 eV, which passes the limit of 3% that was set beforehand. On 58 measured first bands of closed shells, many with heavy atoms, G₀W₀ is off by a mean of 0.15 eV (1.3%) and at most 0.5 eV, which passes the limit of 3% that was set beforehand. Radicals' aren't checked.", "On 16 measured polarisabilities (of hydrides, halides, three metallocenes and OsO4), ωB97M-V is off by a mean of 0.31 Å³ (3.6%), which passes the limit of 6% that was set beforehand, as do its trends. It had no case like this one, so this counts as unchecked."], "vertical_ionisation_energy_eV": {"ωB97M-V": 9.58, "PBE0-D3(BJ)": 9.4, "r²SCAN-D4": 9.31, "B2GP-PLYP-D3(BJ)": 9.52, "CCSD(T)": 9.71}, "Hartree–Fock_orbitals_[binding_eV,kinetic_eV,electrons]": [[9.7, 20.5, 2, "moved to the ionisation energy"], [11.6, 24.7, 4], [12.2, 23.0, 2], [13.1, 20.4, 4], [13.7, 21.6, 2], [14.9, 28.6, 2], [17.1, 34.8, 2], [18.1, 15.0, 2], [18.7, 24.8, 2], [22.7, 33.9, 2], [28.7, 14.7, 2], [29.4, 26.7, 4], [306.8, 435.9, 4]], "BEB_cross_section_Å²": {"10 eV": 0.0762, "12 eV": 0.54, "15 eV": 2.38, "20 eV": 5.86, "30 eV": 10.6, "50 eV": 14.2, "70 eV": 14.7, "100 eV": 14.0, "200 eV": 10.8, "500 eV": 6.14, "1000 eV": 3.67}, "its_peak": {"eV": 68, "Å²": 14.7}, "BEB_rate_coefficient_for_Maxwellian_electrons_m³_per_s": {"kT = 2 eV": {"value": 3.7e-16, "with_the_methods'_highest_and_lowest_ionisation_energies": [3.6e-16, 4.1e-16]}, "kT = 3 eV": {"value": 3.1e-15, "with_the_methods'_highest_and_lowest_ionisation_energies": [3.1e-15, 3.3e-15]}, "kT = 5 eV": {"value": 2.1e-14, "with_the_methods'_highest_and_lowest_ionisation_energies": [2.1e-14, 2.1e-14]}, "kT = 10 eV": {"value": 1.1e-13, "with_the_methods'_highest_and_lowest_ionisation_energies": [1.1e-13, 1.1e-13]}}, "on_G₀W₀'s_levels": {"G₀W₀_levels_[binding_eV,kinetic_eV,electrons,make-up]": [[9.7, 21.6, 2, "41% Cl 3p, 26% Ge 4s"], [11.1, 25.2, 4, "80% Cl 3p"], [11.4, 23.3, 2, "97% Cl 3p"], [12.2, 20.0, 2, "81% Cl 3p"], [12.6, 21.3, 2, "47% Cl 3p, 37% C 2p"], [13.0, 21.7, 2, "81% Cl 3p"], [14.0, 28.7, 2, "49% C 2p, 46% H 1s"], [15.7, 35.3, 2, "70% C 2p, 25% H 1s"], [16.9, 16.7, 2, "37% Ge 4s, 28% Cl 3p"], [17.0, 23.5, 2, "53% C 2p, 22% H 1s"], [20.5, 34.7, 2, "35% H 1s, 34% C 2s"], [24.1, 14.9, 2, "90% Cl 3s"], [25.1, 34.0, 2, "47% C 2s, 25% Cl 3s"], [25.3, 19.8, 2, "56% Cl 3s"], [280.6, 435.4, 4, "99% C 1s", "DFT's"]], "BEB_cross_section_Å²": {"10 eV": 0.0498, "12 eV": 0.701, "15 eV": 2.99, "20 eV": 6.91, "30 eV": 12.2, "50 eV": 15.9, "70 eV": 16.4, "100 eV": 15.5, "200 eV": 11.8, "500 eV": 6.66, "1000 eV": 3.97}, "its_peak": {"eV": 66, "Å²": 16.4}, "BEB_rate_coefficient_for_Maxwellian_electrons_m³_per_s": {"kT = 2 eV": 4.5e-16, "kT = 3 eV": 3.8e-15, "kT = 5 eV": 2.5e-14, "kT = 10 eV": 1.2e-13}, "agreement": "Its first level, at 9.71 eV, is 1% above ωB97M-V's vertical ionisation energy. Its peak is 11% above that on Hartree–Fock's levels, and its rate at kT = 3 eV is 20% above theirs."}, "in_ωB97M-V": {"dipole_moment_D": 3.38, "mean_polarisability_Å³": 13.3}, "atoms_in_ωB97X-D3(BJ)_Å": "Ge 0.000 0.000 0.000; Cl 2.161 -0.400 -0.157; Cl 0.023 2.167 -0.403; C -0.445 0.520 2.669; C 0.876 0.710 2.640; H -1.134 1.310 2.385; H -0.876 -0.414 3.012; H 1.305 1.648 2.306; H 1.567 -0.070 2.937", "run_times": ["ωB97X-D3(BJ) relaxations of a neutral species, with its vibrations, and its single points in four functionals and with spin–orbit coupling, and its ions at that structure, its Hartree–Fock orbitals and its dipole in small fields, in PySCF (9 atoms): 684 s on 4 vCPUs (Intel Xeon).", "ωB97X-D3(BJ) single points of a neutral and its cation, with the neutral's Hartree–Fock orbitals and G0W0 levels, in PySCF (9 atoms): 91 s on 4 vCPUs (Intel Xeon)."]}